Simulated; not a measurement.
{"formula": "AlTi3N2", "space_group": "P6_3/mmc", "property": "electron–phonon coupling and superconductivity", "method": {"name": "Harmonic phonons and their coupling to the electrons by linear response in r²SCAN, without spin–orbit coupling, and then the isotropic Eliashberg equations, with an assumed μ* of 0.13, the conventional value (arXiv:cond-mat/9604124), which we take at the phonons' root mean square energy", "program": "dft", "known_error": "In our tests on 39 superconductors it gave 0.3 to 5.5 times the measured transition temperature, and typically 1.3 times, on 20 its λ was typically 1.5 times the value inferred from experiment, and a few metals that hardly superconduct, or don't, got transitions of up to 12 K."}, "notes": ["The mesh of phonons stands for a supercell 12 Å wide. The electrons' smearing of 0.4 eV, with which the phonons were calculated, can hide a weak charge-density wave. For the sums over the Fermi surface, the phonons and their coupling were interpolated onto a much denser mesh.", "Our own script gets the gap at 0 K, which is Δ and not 2Δ, from the isotropic transition by Mitrović's fit, the coherence length from that gap, and the penetration depth from λ and the plasma energy, as means over directions for a crystal without defects."], "caution": "Some of these results are doubtful; see the notes after them.", "structure": {"cell": {"a": 2.981, "c": 18.476}, "sites": [["Al", "2b", 0, 0, 0.25], ["Ti", "2a", 0, 0, 0], ["Ti", "4f", "1/3", "2/3", 0.1294], ["N", "4f", "1/3", "2/3", 0.5673]], "relaxed_in": "r²SCAN", "starting_structure": "a calculated one, made by putting other elements into a structure from the Materials Project or the Crystallography Open Database and relaxing it with the learned potential PET-OMat"}, "values": {"electron_phonon_coupling_lambda": 0.52, "lambda_by_the_element_that_moves": {"Al": 0.08, "Ti": 0.26, "N": 0.18}, "three_lowest_branches_share_of_lambda_percent": 9, "most_strongly_coupled_share_of_the_zone_that_gives_half_of_lambda_percent": 34, "superconducting_temperature_K": 3.4, "superconducting_temperature_at_other_mu_star_K": {"0.10": 5.7, "0.16": 1.8}, "superconducting_temperature_anisotropic_K": 4.1, "superconducting_temperature_by_mcmillans_formula_K": 3.9, "superconducting_temperature_by_allen_and_dynes_formula_K": 4.0, "superconducting_gap_meV": 0.52, "gap_spread_percent": 50, "london_penetration_depth_nm": 89, "coherence_length_nm": 70, "sommerfeld_coefficient_with_phonon_enhancement_mJ_per_K2_per_mol_of_formula_units": 10, "states_of_both_spins_at_fermi_level_per_eV_per_atom": 0.48, "plasma_energy_eV": 2.7, "root_mean_square_fermi_speed_1e6_m_per_s": 0.26, "coupling_weighted_logarithmic_mean_phonon_energy_meV": 38, "coupling_weighted_root_mean_square_phonon_energy_meV": 47, "lambda_times_mean_square_phonon_energy_meV2": 1100, "phonon_energy_below_which_half_of_lambda_lies_meV": 34, "highest_phonon_energy_meV": 76}, "ground_state": {"method": "r²SCAN", "program": "dft", "energy_above_hull_meV_per_atom": 15, "magnetic_order": "none"}, "notes_on_the_results": {"notes": ["The anisotropic transition temperature is from equations that let the gap vary over the Fermi surface, and follow the density of states away from the Fermi level. At a quarter of that temperature, the middle 90% of the states at the Fermi level have gaps of 0.44 to 0.74 meV, a spread of 50% of their mean.", "With an eighth of the points on the mesh for the Fermi surface, λ comes out 2% lower, and the transition 0.3 K lower. The full mesh's density of states is within 3% of the converged one. The phonons' own mesh wasn't refined. At q = (0, 0, 0.5) and q = (0.5, 0, 0.5) in the reciprocal axes of the cell that is given, where a distortion would double the primitive cell, the phonons are merely interpolated, so an instability there could be missed."]}, "run_times": {"this_property": ["r²SCAN single point, 2 runs (12 atoms): 9 s (128 k-points) and 13 s (867 k-points) on 4 vCPUs.", "r²SCAN relaxation (12 atoms, 294 k-points, 4 steps): 17 s on 4 vCPUs (AMD EPYC).", "r²SCAN DFPT electron–phonon coupling with its ground state, Boltzmann resistivity and Eliashberg equations (12 atoms, 432 k-points, 16-point q-mesh, 8,192-point fine k- and q-mesh): 29 min on 60 vCPUs (AMD EPYC).", "Together these used 29 vCPU-hours."]}}